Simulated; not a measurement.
{"formula": "V2MoMn3", "space_group": "P4/mmm", "property": "orbital make-up of the electronic states", "method": {"name": "r²SCAN, with Löwdin's projections of the states", "program": "our DFT code", "known_error": "In our tests on 61 crystals, our DFT code and VASP agreed within 0.05 eV on a centre and 1 point on a share nine times in ten, but another choice of orbitals often changes a share by 10 to 60% of itself, and typically moves a centre by 0.1 eV, or by 0.3 for an early metal's d and 0.7 for a metal's p."}, "notes": ["Our DFT code projects the states on free atoms' orbitals, made orthogonal by Löwdin's method, and our own script averages over energy, so counts and shares are approximate.", "A shell's centre is the mean energy of the middle 80% of its filled states, over all its element's atoms, and its marks are the means around their 10% and 90% points. Its count includes its share of the bonds, so a formally empty shell has one too.", "Energies are from the Fermi level, and states are counted down to −12 eV, or −17 for V 3d and Mo 4d. A shell may have gaps between its marks, so its centre is a mean and needn't be a level. Weight in a distant band can pull a mark far out, and the centre too.", "Densities of states are of both spins, and are converged to about 5%, except beside narrow peaks and in dips. Those at the Fermi level are averaged over about 0.1 eV, so beside a steep edge they take in its tail.", "The rest of the states lies in shells that aren't named, such as most elements' outer s, or in no orbital, as between the atoms. Most metals' empty p shells aren't projected on, so their neighbours' counts and shares take in part of that weight.", "The remaining notes are on the crystal's structure and ground state.", "r²SCAN can give a metal moments that are too large, or that the real one lacks, and can choose the wrong order.", "r²SCAN's large moments on V made several metals' volumes over 5% too large in our tests."], "structure": {"cell": {"a": 2.971, "c": 9.171}, "sites": [["V", "2g", 0, 0, 0.3364], ["Mo", "1a", 0, 0, 0], ["Mn", "1d", 0.5, 0.5, 0.5], ["Mn", "2h", 0.5, 0.5, 0.1751]], "relaxed_in": "r²SCAN", "starting_structure": "a calculated one from the Alexandria database"}, "values": {"filled_shells": {"V 3d": {"electrons_per_atom": 3.9, "centre_eV": -1.98, "lower_mark_eV": -3.7, "upper_mark_eV": -0.6}, "Mo 4d": {"electrons_per_atom": 5.4, "centre_eV": -2.54, "lower_mark_eV": -4.4, "upper_mark_eV": -0.5}, "Mn 3d": {"electrons_per_atom": 5.8, "centre_eV": -2.47, "lower_mark_eV": -3.9, "upper_mark_eV": -0.9}}, "states_at_the_fermi_level_per_eV_per_atom": 0.81, "mean_states_per_eV_per_atom_in_ranges_from_the_fermi_level": {"−1.5 to 0 eV": 1.01, "−0.3 to 0 eV": 0.75, "0 to 0.3 eV": 0.7, "0 to 1.5 eV": 0.82}, "shares_at_the_fermi_level_percent": {"Mn 3d": 31, "Mo 4d": 26, "V 3d": 26, "the rest": 17}, "states_at_the_fermi_level_per_eV_per_atom_of_its_element": {"V 3d": 0.63, "Mo 4d": 1.28, "Mn 3d": 0.5}}, "ground_state": {"method": "r²SCAN", "program": "our DFT code", "energy_above_hull_meV_per_atom": 88, "magnetic_order": "ferrimagnetic"}, "notes_on_the_results": {"notes": ["Within 1.5 eV of the Fermi level the density of states, per eV and atom and averaged over about 0.1 eV, is highest (1.70) at the upper end of that range. Within 1.5 eV of the Fermi level it is lowest (0.44) at +0.40 eV."]}, "run_times": {"this_property": ["Our DFT code, r²SCAN single point with density of states (6 atoms, 576 k-points, 3,388-point k-mesh for the density of states, spin-polarised): 30 s on 16 vCPUs (AMD EPYC)."]}}